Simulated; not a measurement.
{"formula": "Mg2FeRh5B2", "space_group": "P4/mbm", "property": "orbital make-up of the electronic states", "method": {"name": "r²SCAN, with Löwdin's projections of the states", "program": "our DFT code", "known_error": "In our tests on 61 crystals, our DFT code and VASP agreed within 0.05 eV on a centre and 1 point on a share nine times in ten, but another choice of orbitals often changes a share by 10 to 60% of itself, and typically moves a centre by 0.1 eV, or by 0.3 for an early metal's d and 0.7 for a metal's p."}, "notes": ["Our DFT code projects the states on free atoms' orbitals, made orthogonal by Löwdin's method, and our own script averages over energy, so counts and shares are approximate.", "A shell's centre is the mean energy of the middle 80% of its filled states, over all its element's atoms, and its marks are the means around their 10% and 90% points. Its count includes its share of the bonds, so a formally empty shell has one too.", "Energies are from the Fermi level, and states are counted down to −12 eV, or −17 for B 2p. A shell may have gaps between its marks, so its centre is a mean and needn't be a level. Weight in a distant band can pull a mark far out, and the centre too.", "Densities of states are of both spins, and are converged to about 5%, except beside narrow peaks and in dips. Those at the Fermi level are averaged over about 0.1 eV, so beside a steep edge they take in its tail.", "The rest of the states lies in shells that aren't named, such as most elements' outer s, or in no orbital, as between the atoms. Most metals' empty p shells aren't projected on, so their neighbours' counts and shares take in part of that weight.", "The remaining notes are on the crystal's structure and ground state.", "r²SCAN can give a metal moments that are too large, or that the real one lacks, and can choose the wrong order."], "caution": "The crystal's structure or ground state is in some doubt; see the notes after the results.", "values": {"filled_shells": {"Fe 3d": {"electrons_per_atom": 6.4, "centre_eV": -3.8, "lower_mark_eV": -5.4, "upper_mark_eV": -1.4}, "Rh 4d": {"electrons_per_atom": 8.4, "centre_eV": -2.92, "lower_mark_eV": -5.5, "upper_mark_eV": -1.0}, "B 2p": {"electrons_per_atom": 2.5, "centre_eV": -4.63, "lower_mark_eV": -6.5, "upper_mark_eV": -1.4}}, "states_at_the_fermi_level_per_eV_per_atom": 0.25, "mean_states_per_eV_per_atom_in_ranges_from_the_fermi_level": {"−1.5 to 0 eV": 0.73, "−0.3 to 0 eV": 0.28, "0 to 0.3 eV": 0.28, "0 to 1.5 eV": 0.45}, "shares_at_the_fermi_level_percent": {"Rh 4d": 61, "B 2p": 11, "Fe 3d": 9, "the rest": 20}, "states_at_the_fermi_level_per_eV_per_atom_of_its_element": {"Fe 3d": 0.22, "Rh 4d": 0.31, "B 2p": 0.14}}, "structure": {"cell": {"a": 9.322, "c": 2.909}, "sites": [["Mg", "4g", 0.1763, 0.6763, 0], ["Fe", "2a", 0, 0, 0], ["Rh", "2c", 0, 0.5, 0.5], ["Rh", "8j", 0.0708, 0.2152, 0.5], ["B", "4g", 0.3741, 0.8741, 0]], "relaxed_in": "r²SCAN", "starting_structure": "a calculated one from the Alexandria database"}, "ground_state": {"method": "r²SCAN", "program": "our DFT code", "energy_above_hull_meV_per_atom": 0, "magnetic_order": "antiferromagnetic", "kind_of_order_is_decided_in_this_method": false}, "notes_on_the_results": {"notes": ["Within 1.5 eV of the Fermi level the density of states, per eV and atom and averaged over about 0.1 eV, is highest (1.27) at the lower end of that range. Within 1.5 eV of the Fermi level it is lowest (0.25) at the Fermi level.", "The remaining notes are on the crystal's structure and ground state.", "The magnetic order is undecided, since the lowest states are too close to rank with confidence."]}, "run_times": {"this_property": ["Our DFT code, r²SCAN single point with density of states (40 atoms, 108 k-points, 575-point k-mesh for the density of states, spin-polarised): 6.6 min on 16 vCPUs (Intel Xeon)."]}}